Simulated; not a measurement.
{"formula": "K2AgNbS4", "space_group": "Fddd", "property": "Seebeck coefficient against doping and temperature", "of": {"carriers": "electrons"}, "method": {"name": "Boltzmann equation at a constant relaxation time, on r²SCAN's bands with spin–orbit coupling and without rVV10", "program": "The DFT code and BoltzTraP2 26.3.1", "known_error": "In our only tests with gaps over 1 eV in r²SCAN, on three oxides and TiCoSb, whose gaps reach 2.2 eV, it fell short of all 14 measured coefficients, typically by a third. Our checks add no k-points between the lines that a note describes, so a value can occasionally be off by several times what they show, above all where many bands cross near an edge, as in a supercell."}, "notes": ["Each mass is that of one parabolic band with as many electrons and the same conductivity or Seebeck coefficient.", "The values without an axis are for grains of all orientations side by side.", "While one sign of carrier conducts, the coefficient depends on how the relaxation time changes with energy, and not on its length. The second set of values has scattering in proportion to the density of states, which in doped crystals missed measurements by more, nearly always falling short, and sometimes had the wrong sign.", "The highest power factor is sought among the dopings of 10¹⁷ to 10²¹ per cm³ that give the coefficient the carriers' own sign, and leave the Fermi level within 0.5 eV of the gap.", "Doping only moves the Fermi level in the static crystal's bands, which is crude at 10²¹ per cm³. Phonon drag and polarons are left out, and whether the crystal can be so doped or so heated isn't calculated.", "The remaining notes are on the crystal's structure and ground state.", "r²SCAN+rVV10 puts Cu's and Ag's filled d levels too high, so such a compound's gap is typically 0.6 to 1.1 eV too narrow, and can close."], "values": {"net_doping_per_cm3": [1e+18, 1e+19, 1e+20, 1e+21], "seebeck_coefficient_microvolt_per_K": {"300 K": [-689, -491, -297, -114], "600 K": [-752, -554, -355, -157], "900 K": [-785, -586, -388, -189]}, "seebeck_coefficient_with_scattering_by_density_of_states_microvolt_per_K": {"300 K": [-606, -409, -220, -81], "600 K": [-709, -511, -314, -128], "900 K": [-757, -559, -361, -168]}, "seebeck_coefficient_by_axis_microvolt_per_K": {"a": {"300 K": [-702, -504, -308, -118], "600 K": [-752, -553, -355, -153], "900 K": [-782, -584, -385, -186]}, "b": {"300 K": [-702, -504, -309, -128], "600 K": [-769, -571, -373, -176], "900 K": [-800, -602, -403, -205]}, "c": {"300 K": [-653, -455, -261, -84], "600 K": [-726, -527, -329, -134], "900 K": [-762, -564, -366, -168]}}, "conductivity_over_relaxation_time_1e18_per_ohm_m_s": {"300 K": [0.01, 0.1, 1.0, 8.3], "600 K": [0.0069, 0.069, 0.68, 5.9], "900 K": [0.0051, 0.051, 0.5, 4.5]}, "conductivity_over_relaxation_time_by_axis_1e18_per_ohm_m_s": {"a": {"300 K": [0.014, 0.14, 1.4, 13], "600 K": [0.01, 0.1, 0.99, 8.7], "900 K": [0.0073, 0.073, 0.72, 6.4]}, "b": {"300 K": [0.0086, 0.086, 0.84, 7.4], "600 K": [0.0066, 0.065, 0.65, 5.9], "900 K": [0.0052, 0.052, 0.51, 4.7]}, "c": {"300 K": [0.0081, 0.08, 0.76, 4.9], "600 K": [0.0042, 0.042, 0.41, 3.2], "900 K": [0.0028, 0.027, 0.27, 2.3]}}, "fermi_level_above_the_conduction_band_bottom_eV": {"300 K": [-0.14, -0.08, -0.02, 0.06], "600 K": [-0.35, -0.23, -0.11, 0.03], "900 K": [-0.57, -0.39, -0.21, -0.02]}, "conductivity_mass_in_electron_masses": {"300 K": [2.7, 2.7, 2.8, 3.4], "600 K": [4.1, 4.1, 4.1, 4.7], "900 K": [5.6, 5.6, 5.6, 6.3]}, "seebeck_mass_in_electron_masses": {"300 K": [4.6, 4.6, 4.6, 4.2], "600 K": [3.7, 3.7, 3.7, 3.3], "900 K": [3.2, 3.2, 3.2, 2.9]}, "highest_power_factor_over_relaxation_time_1e10_W_per_m_K2_s": {"300 K": 13, "600 K": 15, "900 K": 16}, "doping_at_that_power_factor_per_cm3": {"300 K": 5e+20, "600 K": 7e+20, "900 K": 9e+20}, "seebeck_coefficient_at_that_power_factor_microvolt_per_K": {"300 K": -171, "600 K": -190, "900 K": -196}, "gap_of_these_bands_eV": 2.41}, "structure": {"origin_choice": 2, "cell": {"a": 5.889, "b": 13.079, "c": 22.374}, "sites": [["K", "16g", 0.125, 0.125, 0.4434], ["Ag", "8a", 0.125, 0.125, 0.125], ["Nb", "8b", 0.125, 0.125, 0.625], ["S", "32h", 0.0904, 0.2701, 0.9343]], "relaxed_in": "r²SCAN+rVV10", "starting_structure": "a measured one from the Crystallography Open Database"}, "ground_state": {"method": "r²SCAN+rVV10", "program": "dft", "energy_above_hull_meV_per_atom": 0, "magnetic_order": "none"}, "notes_on_the_results": {"notes": ["The bands have a gap of 2.41 eV, against a gap of 2.41 eV without spin–orbit coupling.", "Within 0.3 eV of their bottom, the conduction bands have minima at a point near k = (0.49, 0.01, 0.01) (2 valleys), at Γ (one valley, 0.03 eV higher), at the zone-boundary point k = (0, 0, 1) (one valley, 0.03 eV higher), at a point near k = (0.28, 0, 0.42) (2 valleys, 0.25 eV higher) and further off at other points. Here k is in the reciprocal axes of the conventional cell. Valleys with a barrier of under 15 meV between them count as one. Where two bands cross, the interpolation can make the crossing look like a valley.", "The sums count the calculated bands' states within 1.2 eV of the band edges, with BoltzTraP2's limit on the Fermi function's argument (fd._FD_XMAX) set to 60. For the second set, our script finds the mean squared velocity at each energy in bins of 0.005 meV, on up to eight randomly shifted k-meshes.", "BoltzTraP2 interpolated the bands from 392 k-points that symmetry leaves distinct, and misses further points near the edges by about 1 meV. The crystal's lattice planes lie up to 11.2 Å apart, so each k-point near a band edge was put on a line of 16 across the zone, at right angles to those planes. As a check, the sums were repeated with lines of half as many, and with a Fourier series that is smoother from one line to the next, each time with other random shifts. That changes the given tables of Seebeck coefficients and conductivities by 3% or less, with a coefficient's size taken as at least 86 μV/K and at most 500."]}, "run_times": {"this_property": ["r²SCAN single point, 2 runs (16 atoms): 11 s (20 k-points) and 24 s (120 k-points) on 4 vCPUs (AMD EPYC).", "r²SCAN single point with band energies, 2 runs (16 atoms, 20 k-points): 9 s (bands at 40 k-points) and 11 s (bands at 42 k-points) on 16 vCPUs (AMD EPYC).", "r²SCAN single point with band energies (16 atoms, 20 k-points, bands at 28 k-points): 18 s on 4 vCPUs (AMD EPYC).", "r²SCAN+SOC single point with band energies, 2 runs (16 atoms, 20 k-points): 40 s (bands at 32 k-points) and 70 s (bands at 89 k-points) on 16 vCPUs (Intel Xeon).", "r²SCAN+SOC single point with band energies, 2 runs (16 atoms, 20 k-points): 61 s (bands at 153 k-points) and 2.7 min (bands at 152 k-points) on 16 vCPUs (Intel Xeon).", "BoltzTraP2, band interpolation and Boltzmann transport, 3 runs (16 atoms, 18 bands): from 17 s (218 irreducible k-points) to 20 s (392 irreducible k-points) on 4 vCPUs (AMD EPYC), summing to 55 s.", "BoltzTraP2, band interpolation and search for valleys (16 atoms, 18 bands, 93 irreducible k-points): 2 s on 4 vCPUs (AMD EPYC).", "Together these used 1.7 vCPU-hours."]}}